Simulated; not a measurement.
{"material": "amorphous SiO₂/largely crystalline HfO₂ with an oxide layer of 75% Ga and 25% Ge", "family": "dipole layers between amorphous silica and largely crystalline hafnia", "design": {"dopant": "Ge", "codopant": "Ga", "share": 75}, "added_cations_1e14_per_cm2": {"Ga": 5.44, "Ge": 1.81}, "method": "Learned potentials made this structure. NEP89 quenched the two films, and PET-MAD relaxed them, and then, with every mass set to 25 u, melted the middle of the stack at 5000 K, held it at 3200 K for 4.5 ps, cooled it to 1400 K in 9 ps and then to 100 K, and relaxed it. r²SCAN at 500 eV (PAW, Γ point, dipole correction) then relaxed it for up to 12 steps, towards 0.12 eV/Å. Atoms tagged 0 stayed where the potentials put them, and those tagged 2 moved as one body. The undoped stacks' and crystalline oxides' values were calculated beforehand in the DFT code, with the same PAW files. A threshold shift is the vacuum step of a blank, which is the same stack with a layer of HfO₂, less this stack's.", "check_against_measurements": "This method missed its check: for six elements, differences between mean shifts were 0.32 V off, where 0.25 was allowed and predicting no change gives 0.44. That supports a large change's direction, and not its size. The other quantities are unchecked. No measured shift was compared for Ga. No measured shift was compared for Ge.", "limits": "There is no silicon channel, gate metal or fixed charge, and the layer was put at the interface by hand. The potentials have no explicit long-range electrostatics. PET-MAD's energies favour large dipoles more than r²SCAN's do, so it probably exaggerates differences between layers. The slab's free faces can set its gap. The melt's height is fixed by an assumed volume for each oxide, which the added thickness mostly repeats.", "note": "This is one small glass. Its step scatters from glass to glass by 0.6 to 1.2 V, depending on the layer, so only the mean of many is a prediction. A state's shares are as the DFT code divides it among the atoms, and another division would give other shares.", "zero_of_the_shifts": "The blank only adds HfO₂ to HfO₂, which should shift nothing, yet its vacuum step lies 0.26 ± 0.05 V from that of the stack with no layer, for an unknown cause. So the zero of these shifts is unsure by about that much, and those from the blank were mostly more negative than the measured ones.", "threshold_shift_of_all_cells_V": {"mean": 0.175, "standard_error": 0.072, "cells": 128, "mean_from_the_stack_with_no_layer": 0.44}, "r2SCAN": {"vacuum_step_hafnia_less_silica_eV": -1.618, "slab_gap_eV": 3.17, "highest_filled_state_shares": {"O": 0.95, "Si": 0.0, "Hf": 0.04, "Ga": 0.01, "Ge": 0.0}, "lowest_empty_state_shares": {"O": 0.56, "Si": 0.01, "Hf": 0.11, "Ga": 0.29, "Ge": 0.03}, "threshold_shift_V": 0.527, "largest_force_left_eV_per_angstrom": 0.119, "dopants": {"Ga": {"effective_coordination_number": 4.19, "oxygen_bond_angstrom": 1.901, "share_of_its_oxygens_on_Si": 0.1, "share_of_its_oxygens_on_Hf": 0.8}, "Ge": {"effective_coordination_number": 3.97, "oxygen_bond_angstrom": 1.739, "share_of_its_oxygens_on_Si": 0.71, "share_of_its_oxygens_on_Hf": 0.14}}, "Si_O_Si_bridges": 42, "oxygens_on_one_Si": 12, "O_O_bonds": 0}, "structure_from_the_learned_potentials": {"cell_angstrom": [10.5, 10.5, 29.0], "elements": "O O O Si O O Si Si O O O O O O Si O O Si Si O O O Si O O Si Si Si Si O O O Si Si O O O O O O O O O Si O Si O O O O O O Si Si Si O Si O Si O Si O O Si O Si Si O O O O O O O Hf Hf O O O Hf O O O Hf O Hf Hf O O O O Hf O Hf O O Hf O Hf O Hf O O Hf O Hf O O O O O O Hf O O O O Hf Hf Hf O O O O O Hf O Hf O O O Hf Hf Hf O O Hf O Hf O O O O O Ga O O Ga O O Ga Ga O O Ga O Ga O O Ge O O O O Ge", "tags": "010101000100110001111001111100000010100001110011001100111000000011110011212111122111122221111111211112222122122221112211222111121211211221221121111111111111111111111", "positions_angstrom": [[1.491, 1.993, 8.804], [1.084, 5.695, 11.737], [9.067, 2.102, 5.298], [3.974, 0.843, 14.025], [9.126, 8.83, 7.456], [9.852, 3.398, 11.539], [10.117, 4.784, 8.18], [3.852, 3.66, 6.467], [1.049, 8.034, 7.522], [4.678, 8.399, 10.271], [8.272, 7.332, 5.455], [5.706, 0.946, 8.025], [7.907, 1.9, 9.884], [0.401, 10.15, 8.712], [5.2, 6.271, 7.081], [8.322, 10.027, 5.26], [3.523, 3.583, 8.027], [1.068, 0.706, 9.668], [9.796, 6.566, 13.968], [1.115, 8.237, 12.046], [6.558, 8.655, 12.069], [2.605, 4.09, 5.554], [10.39, 8.672, 8.458], [1.811, 4.008, 10.203], [9.436, 6.907, 12.398], [9.092, 1.99, 11.058], [8.995, 10.36, 12.924], [0.436, 4.47, 10.901], [1.323, 4.971, 5.929], [8.034, 4.657, 5.652], [4.728, 7.453, 6.076], [4.507, 6.543, 8.529], [7.152, 0.854, 8.776], [3.943, 8.838, 6.371], [2.44, 7.247, 9.987], [4.949, 4.838, 6.377], [9.977, 5.016, 9.727], [9.481, 3.463, 7.476], [6.614, 1.457, 5.579], [8.233, 0.871, 7.557], [0.058, 4.29, 5.19], [7.153, 9.874, 9.486], [8.448, 5.888, 14.502], [3.724, 7.795, 9.156], [1.112, 4.947, 7.557], [1.286, 8.006, 5.91], [10.423, 1.132, 10.706], [3.712, 2.371, 10.286], [4.82, 10.1, 5.945], [6.773, 6.34, 7.342], [6.138, 4.35, 15.624], [10.114, 7.859, 9.842], [9.26, 3.594, 5.858], [5.319, 1.043, 6.434], [2.658, 3.033, 9.26], [4.141, 2.352, 14.517], [3.646, 0.948, 11.028], [9.29, 6.03, 7.54], [9.034, 8.709, 5.831], [0.013, 8.662, 5.182], [8.076, 6.075, 6.459], [2.578, 8.879, 5.521], [1.52, 6.485, 5.432], [8.101, 0.973, 5.934], [3.246, 0.947, 12.577], [2.103, 6.966, 11.561], [10.053, 8.072, 11.453], [9.182, 9.397, 11.643], [3.565, 8.89, 7.95], [4.25, 2.17, 6.038], [8.367, 5.088, 17.596], [8.414, 1.273, 12.372], [6.986, 5.39, 23.112], [4.73, 7.581, 19.283], [4.274, 5.627, 23.212], [6.444, 0.687, 17.702], [7.796, 4.16, 20.108], [10.224, 3.75, 18.947], [7.494, 2.399, 18.185], [4.39, 1.724, 23.251], [8.298, 0.276, 23.254], [1.913, 2.246, 17.64], [2.546, 3.807, 19.875], [3.957, 9.536, 19.212], [3.418, 5.371, 15.121], [7.055, 7.318, 22.426], [1.492, 3.583, 21.643], [5.352, 7.34, 23.645], [0.072, 3.508, 23.231], [7.994, 9.567, 14.021], [0.437, 1.911, 21.125], [7.362, 5.819, 16.073], [2.306, 8.953, 18.137], [1.328, 9.45, 14.552], [8.372, 1.382, 20.831], [0.599, 10.012, 19.94], [9.648, 9.098, 23.047], [0.054, 7.288, 19.881], [9.239, 5.666, 19.52], [2.481, 6.514, 20.0], [3.837, 2.338, 18.879], [8.114, 8.076, 23.818], [8.401, 6.2, 21.281], [9.264, 5.127, 22.806], [5.781, 1.974, 21.818], [6.464, 7.954, 18.247], [2.804, 2.134, 22.17], [4.984, 5.414, 21.397], [7.382, 9.761, 18.964], [2.42, 5.04, 22.649], [3.069, 0.016, 23.411], [8.573, 9.031, 21.337], [6.476, 3.896, 21.664], [5.178, 0.464, 10.948], [3.354, 9.381, 21.134], [2.678, 0.752, 19.492], [10.347, 6.787, 23.292], [4.263, 8.954, 22.881], [1.116, 0.324, 18.092], [9.055, 9.26, 16.082], [4.721, 3.675, 23.726], [5.582, 0.035, 23.372], [8.109, 3.314, 22.71], [3.524, 4.351, 17.723], [5.916, 5.787, 18.005], [4.193, 5.558, 19.369], [1.26, 5.843, 17.458], [9.475, 1.819, 22.588], [5.572, 7.647, 14.509], [0.296, 0.37, 23.199], [5.155, 0.764, 19.459], [4.369, 3.696, 15.902], [6.918, 0.134, 21.746], [9.33, 9.145, 19.443], [9.691, 0.74, 18.346], [2.967, 7.368, 23.107], [1.777, 0.238, 21.678], [8.09, 7.323, 19.148], [1.384, 6.845, 21.9], [5.888, 8.788, 21.478], [5.295, 3.701, 19.62], [0.119, 5.11, 21.209], [0.926, 8.814, 22.014], [5.227, 9.477, 17.54], [1.459, 3.971, 18.242], [2.956, 10.471, 14.9], [3.41, 6.89, 12.461], [1.418, 7.398, 18.634], [10.009, 8.514, 17.668], [7.503, 7.822, 16.464], [1.722, 6.067, 15.639], [9.068, 2.23, 19.24], [4.905, 2.088, 17.177], [0.523, 10.204, 16.157], [3.886, 6.966, 14.199], [10.119, 8.01, 14.736], [6.852, 4.105, 18.465], [7.734, 0.163, 16.337], [2.387, 7.734, 15.068], [5.959, 9.447, 10.665], [0.51, 5.592, 14.398], [10.41, 0.027, 13.63], [2.428, 0.102, 10.336], [5.397, 0.043, 13.96], [6.278, 9.065, 13.738]]}, "structure_after_r2SCAN": {"cell_angstrom": [10.5, 10.5, 29.0], "elements": "O O O Si O O Si Si O O O O O O Si O O Si Si O O O Si O O Si Si Si Si O O O Si Si O O O O O O O O O Si O Si O O O O O O Si Si Si O Si O Si O Si O O Si O Si Si O O O O O O O Hf Hf O O O Hf O O O Hf O Hf Hf O O O O Hf O Hf O O Hf O Hf O Hf O O Hf O Hf O O O O O O Hf O O O O Hf Hf Hf O O O O O Hf O Hf O O O Hf Hf Hf O O Hf O Hf O O O O O Ga O O Ga O O Ga Ga O O Ga O Ga O O Ge O O O O Ge", "tags": "010101000100110001111001111100000010100001110011001100111000000011110011212111122111122221111111211112222122122221112211222111121211211221221121111111111111111111111", "positions_angstrom": [[1.491, 1.993, 8.804], [1.033, 5.776, 11.767], [9.067, 2.102, 5.298], [3.828, 1.323, 14.161], [9.126, 8.83, 7.456], [9.824, 3.455, 11.516], [10.117, 4.784, 8.18], [3.852, 3.66, 6.467], [1.049, 8.034, 7.522], [4.783, 8.37, 10.254], [8.272, 7.332, 5.455], [5.706, 0.946, 8.025], [7.832, 1.984, 9.841], [0.508, 10.108, 8.757], [5.2, 6.271, 7.081], [8.322, 10.027, 5.26], [3.523, 3.583, 8.027], [1.027, 0.746, 9.716], [9.626, 6.952, 14.213], [1.026, 8.362, 11.98], [6.412, 8.909, 12.279], [2.605, 4.09, 5.554], [10.39, 8.672, 8.458], [1.784, 4.036, 10.22], [9.378, 7.114, 12.595], [9.01, 2.082, 11.019], [8.869, 10.556, 13.008], [0.419, 4.539, 10.918], [1.323, 4.971, 5.929], [8.034, 4.657, 5.652], [4.728, 7.453, 6.076], [4.507, 6.543, 8.529], [7.152, 0.854, 8.776], [3.943, 8.838, 6.371], [2.48, 7.307, 10.056], [4.949, 4.838, 6.377], [9.988, 5.073, 9.717], [9.481, 3.463, 7.476], [6.614, 1.457, 5.579], [8.233, 0.871, 7.557], [0.058, 4.29, 5.19], [7.12, 9.948, 9.6], [8.257, 6.327, 14.789], [3.755, 7.808, 9.177], [1.112, 4.947, 7.557], [1.286, 8.006, 5.91], [10.281, 1.169, 10.626], [3.738, 2.449, 10.236], [4.82, 10.1, 5.945], [6.773, 6.34, 7.342], [5.902, 4.792, 16.063], [9.974, 7.965, 9.888], [9.26, 3.594, 5.858], [5.319, 1.043, 6.434], [2.631, 3.071, 9.253], [3.997, 2.788, 14.786], [3.576, 1.148, 11.152], [9.29, 6.03, 7.54], [9.034, 8.709, 5.831], [0.013, 8.662, 5.182], [8.076, 6.075, 6.459], [2.578, 8.879, 5.521], [1.52, 6.485, 5.432], [8.101, 0.973, 5.934], [3.232, 1.518, 12.669], [2.024, 7.091, 11.62], [9.956, 8.203, 11.516], [9.073, 9.512, 11.793], [3.565, 8.89, 7.95], [4.25, 2.17, 6.038], [8.127, 5.605, 17.923], [8.306, 1.423, 12.343], [6.703, 5.913, 23.443], [4.442, 8.096, 19.596], [3.99, 6.15, 23.543], [6.186, 1.18, 18.018], [7.534, 4.663, 20.432], [9.967, 4.297, 19.285], [7.209, 2.916, 18.494], [4.107, 2.247, 23.582], [8.014, 0.798, 23.585], [1.615, 2.758, 17.959], [2.27, 4.337, 20.196], [3.673, 10.054, 19.536], [3.217, 5.828, 15.415], [6.772, 7.84, 22.756], [1.208, 4.106, 21.974], [5.069, 7.863, 23.976], [-0.212, 4.03, 23.562], [7.809, 9.961, 14.183], [0.153, 2.436, 21.456], [7.168, 6.266, 16.362], [2.013, 9.464, 18.439], [1.099, 9.915, 14.888], [8.083, 1.907, 21.163], [0.307, 10.526, 20.248], [9.365, 9.62, 23.378], [-0.223, 7.808, 20.159], [8.958, 6.197, 19.858], [2.212, 7.034, 20.339], [3.568, 2.845, 19.206], [7.831, 8.598, 24.149], [8.118, 6.723, 21.612], [8.981, 5.65, 23.136], [5.498, 2.496, 22.149], [6.173, 8.447, 18.54], [2.521, 2.656, 22.501], [4.701, 5.937, 21.728], [7.07, 10.269, 19.3], [2.136, 5.562, 22.98], [2.785, 0.539, 23.742], [8.29, 9.554, 21.668], [6.192, 4.418, 21.994], [5.032, 0.488, 11.109], [3.07, 9.912, 21.461], [2.389, 1.258, 19.787], [10.064, 7.31, 23.622], [3.98, 9.477, 23.212], [0.8, 0.843, 18.406], [8.751, 9.692, 16.316], [4.438, 4.197, 24.057], [5.298, 0.558, 23.702], [7.826, 3.837, 23.041], [3.29, 4.821, 18.031], [5.654, 6.293, 18.38], [3.929, 6.061, 19.7], [1.053, 6.362, 17.75], [9.192, 2.342, 22.919], [5.304, 8.126, 14.699], [0.013, 0.892, 23.53], [4.877, 1.275, 19.784], [4.126, 4.127, 16.2], [6.634, 0.657, 22.077], [9.021, 9.671, 19.758], [9.397, 1.297, 18.683], [2.684, 7.89, 23.438], [1.494, 0.76, 22.009], [7.801, 7.849, 19.47], [1.1, 7.367, 22.231], [5.605, 9.311, 21.809], [5.023, 4.204, 19.961], [-0.164, 5.639, 21.544], [0.642, 9.336, 22.345], [4.95, 9.985, 17.862], [1.194, 4.484, 18.554], [2.739, 10.944, 14.948], [3.252, 7.096, 12.638], [1.181, 7.894, 18.964], [9.663, 9.083, 17.958], [7.214, 8.263, 16.743], [1.53, 6.539, 15.925], [8.779, 2.79, 19.575], [4.606, 2.54, 17.497], [0.23, 10.715, 16.418], [3.651, 7.368, 14.374], [9.894, 8.416, 14.977], [6.576, 4.624, 18.786], [7.436, 0.582, 16.622], [2.184, 8.181, 15.267], [5.895, 9.543, 10.764], [0.349, 6.006, 14.674], [10.283, 0.3, 13.71], [2.325, 0.265, 10.579], [5.239, 0.489, 14.113], [6.073, 9.486, 13.887]]}, "run_times": ["melt and quench of 2 cells with the learned potential PET-MAD, 64 runs (165 atoms): 2,608 to 5,691 s each on 4 vCPUs (AMD EPYC, Intel Xeon).", "r²SCAN relaxation, 128 runs (165 atoms): 103 to 816 s each on 16 vCPUs (AMD EPYC, Intel Xeon).", "HSE06 single point, 4 runs (165 atoms): 396 to 759 s each on 16 vCPUs (AMD EPYC)."]}